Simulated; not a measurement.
{"formula": "AgTa(PO4)2", "space_group": "C2/m", "property": "core-level shift in X-ray photoemission", "of": {"line": "Ta 4f", "reference": "tantalum, in space group 229"}, "method": {"name": "r²SCAN without spin–orbit coupling, with a core electron taken out of one atom in a supercell of 48 atoms, and the valence electrons relaxed (ΔSCF). Our own script subtracts the reference crystal's result", "program": "VASP 6.6.1, with our DFT code and pydefect 0.10.1 for a charged supercell's images", "known_error": "In our tests on 16 lines of oxides with a gap, 11 shifts were 0.4 to 1.5 eV above the measured ones, by 1.1 on average, and the others, which were Ti's and those of the narrow-gap Bi₂O₂Se, were up to 0.8 below them."}, "notes": ["The hole leaves the supercell charged. The screening part includes a correction of +0.76 eV for its periodic images, with the electrons' permittivity of 2.9 to 3.2 that our DFT code gives in r²SCAN.", "Counted from the valence band's top, as the known error's measurements of such crystals are too, a shift tells as much of that top as of the atom's charge. Counted from the Fermi level, as most spectra are, the line would lie higher by up to that top's real distance from the conduction band. The top is r²SCAN's, whose error differs between kinds of state, so a small shift between two crystals with unlike tops may be the functional's.", "A positive shift is a higher binding energy than the reference's. The initial-state part is from the level's depth in the ground state, and the screening part is positive where the hole is screened less well than in the reference. Satellites, vibrations and surfaces are left out.", "The level's depth is from the crystal's own cell, and the screening part from two runs of the supercell with the same settings, with the hole and without. There the hole's atom is a species of its own, and the others may have softer PAW files.", "The reference was calculated at its measured structure.", "The remaining notes are on the crystal's structure and ground state.", "r²SCAN puts Cu's and Ag's filled d levels too high, so such a compound's gap is typically 0.8 to 1.5 eV too narrow, and can close.", "With spin–orbit coupling a gap in r²SCAN is usually too narrow, so it needn't be nearer the real one than the gap without."], "values": {"binding_energy_from_the_valence_band_top_eV": 25.9, "binding_energy_shift_eV": 4.3, "initial_state_part_eV": 2.27, "screening_part_eV": 2.03, "counted_from": "the valence band's top", "reference_counted_from": "the Fermi level"}, "structure": {"cell": {"a": 8.653, "b": 5.262, "c": 8.106, "beta": 99.32}, "sites": [["Ag", "2a", 0, 0, 0], ["Ta", "2c", 0, 0, 0.5], ["P", "4i", 0.3159, 0, 0.2907], ["O", "4i", 0.1984, 0, 0.417], ["O", "4i", 0.239, 0, 0.1135], ["O", "8j", 0.0778, 0.2643, 0.6653]], "relaxed_in": "r²SCAN", "starting_structure": "a calculated one from the Alexandria database"}, "ground_state": {"method": "r²SCAN", "program": "our DFT code", "energy_above_hull_meV_per_atom": 13, "magnetic_order": "none"}, "run_times": {"this_property": ["Our DFT code, r²SCAN DFPT permittivity and Born charges with their ground state (12 atoms, 108 k-points, further k-points of its own for the field's response): 15 s on 16 vCPUs (AMD EPYC).", "pydefect, image-charge correction: 2 s on 4 vCPUs (AMD EPYC).", "Its runs, timed or not, include those on its reference."]}}